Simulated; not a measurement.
{"material": "amorphous SiO₂/largely crystalline HfO₂ with an oxide layer of 75% Ga and 25% Tl", "family": "dipole layers between amorphous silica and largely crystalline hafnia", "design": {"dopant": "Tl", "codopant": "Ga", "share": 75}, "added_cations_1e14_per_cm2": {"Ga": 5.44, "Tl": 1.81}, "method": "Learned potentials made this structure. NEP89 quenched the two films, and PET-MAD relaxed them, and then, with every mass set to 25 u, melted the middle of the stack at 5000 K, held it at 3200 K for 4.5 ps, cooled it to 1400 K in 9 ps and then to 100 K, and relaxed it. r²SCAN at 500 eV (PAW, Γ point, dipole correction) then relaxed it for up to 12 steps, towards 0.12 eV/Å. Atoms tagged 0 stayed where the potentials put them, and those tagged 2 moved as one body. The undoped stacks' and crystalline oxides' values were calculated beforehand in the DFT code, with the same PAW files. A threshold shift is the vacuum step of a blank, which is the same stack with a layer of HfO₂, less this stack's.", "check_against_measurements": "This method missed its check: for six elements, differences between mean shifts were 0.32 V off, where 0.25 was allowed and predicting no change gives 0.44. That supports a large change's direction, and not its size. The other quantities are unchecked. No measured shift was compared for Ga. No measured shift was compared for Tl.", "limits": "There is no silicon channel, gate metal or fixed charge, and the layer was put at the interface by hand. The potentials have no explicit long-range electrostatics. PET-MAD's energies favour large dipoles more than r²SCAN's do, so it probably exaggerates differences between layers. The slab's free faces can set its gap. The melt's height is fixed by an assumed volume for each oxide, which the added thickness mostly repeats.", "note": "This is one small glass. Its step scatters from glass to glass by 0.6 to 1.2 V, depending on the layer, so only the mean of many is a prediction. A state's shares are as the DFT code divides it among the atoms, and another division would give other shares.", "zero_of_the_shifts": "The blank only adds HfO₂ to HfO₂, which should shift nothing, yet its vacuum step lies 0.26 ± 0.05 V from that of the stack with no layer, for an unknown cause. So the zero of these shifts is unsure by about that much, and those from the blank were mostly more negative than the measured ones.", "threshold_shift_of_all_cells_V": {"mean": -0.435, "standard_error": 0.077, "cells": 125, "mean_from_the_stack_with_no_layer": -0.174}, "r2SCAN": {"vacuum_step_hafnia_less_silica_eV": -0.227, "slab_gap_eV": 3.469, "highest_filled_state_shares": {"Si": 0.03, "O": 0.56, "Hf": 0.02, "Ga": 0.01, "Tl": 0.38}, "lowest_empty_state_shares": {"Si": 0.1, "O": 0.57, "Hf": 0.03, "Ga": 0.29, "Tl": 0.01}, "threshold_shift_V": -1.301, "largest_force_left_eV_per_angstrom": 0.088, "dopants": {"Ga": {"effective_coordination_number": 3.81, "oxygen_bond_angstrom": 1.85, "share_of_its_oxygens_on_Si": 0.55, "share_of_its_oxygens_on_Hf": 0.45}, "Tl": {"effective_coordination_number": 4.03, "oxygen_bond_angstrom": 2.663, "share_of_its_oxygens_on_Si": 0.6, "share_of_its_oxygens_on_Hf": 0.4}}, "Si_O_Si_bridges": 41, "oxygens_on_one_Si": 14, "O_O_bonds": 0}, "structure_from_the_learned_potentials": {"cell_angstrom": [10.5, 10.5, 29.0], "elements": "Si O O O O O O O O O Si O Si O O Si Si Si O O O O Si O O O O O Si O O Si O O O Si Si O O O O O O O O Si O Si O O Si Si Si O Si Si Si Si O O Si O O Si O O O Si O O Si O O O Hf Hf Hf O O Hf Hf O O O O Hf O O O Hf O O Hf O O O Hf O O Hf Hf Hf O Hf O O O O Hf O Hf O O O Hf Hf O O O O Hf O Hf O Hf O O O O Hf O O O O O O O Hf O O O O Hf Hf O O O Ga Ga Ga O O O O Ga Tl O Ga Tl Ga O O", "tags": "101111111000101100001001001001001111110001001000101111111000110011000111211211111111222211121212121221211221222221112122212122121222112111211222111111111111111111", "positions_angstrom": [[7.314, 3.766, 13.462], [1.604, 3.578, 8.761], [8.563, 1.645, 10.034], [0.396, 5.529, 10.617], [6.366, 4.898, 12.643], [8.578, 9.675, 9.926], [4.573, 5.598, 10.854], [3.187, 7.424, 9.18], [5.305, 9.278, 10.82], [5.848, 6.997, 9.124], [1.526, 3.075, 7.228], [8.261, 9.441, 5.497], [8.156, 3.108, 10.552], [1.726, 1.472, 7.163], [9.666, 8.013, 11.664], [9.071, 9.579, 11.5], [8.939, 3.014, 6.143], [4.393, 4.19, 7.17], [9.164, 0.213, 7.62], [5.529, 4.785, 6.112], [4.355, 1.224, 10.314], [5.599, 0.946, 6.326], [9.341, 0.075, 6.002], [6.609, 3.708, 10.317], [7.541, 5.536, 7.681], [2.897, 3.779, 6.565], [2.436, 1.337, 12.059], [0.413, 10.182, 5.741], [8.28, 0.438, 8.941], [7.78, 9.793, 12.469], [4.138, 5.215, 8.403], [7.196, 8.347, 6.129], [1.132, 5.995, 16.088], [7.877, 9.076, 15.819], [10.337, 0.178, 11.717], [0.796, 1.474, 12.092], [2.013, 8.579, 9.247], [6.144, 2.984, 14.258], [1.435, 9.415, 7.981], [3.192, 10.084, 6.092], [8.231, 4.339, 5.44], [0.589, 2.827, 11.14], [5.116, 2.912, 7.866], [6.744, 0.899, 8.655], [8.593, 6.724, 9.714], [7.1, 5.345, 6.122], [7.702, 2.66, 7.167], [7.386, 6.855, 8.625], [2.729, 9.663, 10.214], [7.171, 6.848, 5.442], [0.402, 3.967, 9.979], [4.397, 6.391, 9.419], [4.018, 1.584, 11.844], [9.276, 3.946, 9.696], [4.286, 10.138, 9.922], [10.044, 6.988, 10.421], [8.17, 7.823, 16.679], [1.708, 10.411, 6.724], [7.702, 8.119, 7.659], [9.097, 1.572, 5.351], [5.515, 4.38, 11.339], [5.702, 6.329, 16.072], [4.488, 10.1, 8.321], [6.295, 1.896, 7.464], [0.656, 7.836, 9.642], [0.503, 1.869, 13.632], [5.653, 8.899, 6.147], [4.717, 10.113, 6.712], [10.487, 3.394, 6.654], [4.427, 3.251, 12.022], [3.88, 9.525, 15.015], [2.71, 0.024, 14.604], [4.803, 5.989, 23.648], [3.833, 4.623, 17.485], [2.367, 4.363, 16.191], [6.242, 9.492, 22.122], [0.158, 2.478, 18.184], [3.798, 2.509, 19.419], [1.262, 6.036, 19.985], [7.918, 0.868, 19.473], [2.858, 7.79, 19.533], [4.974, 0.787, 12.852], [6.653, 2.546, 20.035], [6.512, 5.978, 19.908], [2.362, 5.991, 23.597], [0.992, 2.491, 22.116], [10.054, 9.491, 23.648], [5.127, 0.742, 21.83], [9.461, 0.822, 17.869], [5.503, 9.479, 18.091], [6.528, 9.337, 19.991], [10.376, 7.741, 21.834], [5.322, 5.962, 18.067], [5.128, 7.74, 21.835], [6.852, 4.512, 17.698], [10.378, 4.242, 21.832], [0.153, 9.672, 18.208], [2.362, 2.492, 23.59], [8.563, 6.453, 15.973], [8.908, 4.24, 23.225], [6.245, 2.491, 22.126], [7.808, 4.184, 19.508], [10.054, 5.99, 23.648], [8.037, 7.82, 19.642], [3.899, 9.765, 19.347], [5.128, 4.24, 21.834], [2.403, 0.739, 21.635], [1.251, 2.525, 19.982], [0.993, 5.992, 22.122], [2.362, 9.495, 23.595], [3.656, 4.239, 23.222], [7.613, 2.494, 23.604], [7.656, 4.236, 21.641], [3.85, 5.937, 19.72], [2.829, 4.218, 19.567], [0.118, 5.985, 18.305], [7.655, 0.746, 21.641], [4.317, 7.718, 18.066], [7.654, 7.741, 21.64], [4.803, 9.49, 23.646], [3.656, 0.739, 23.22], [3.116, 2.896, 14.854], [6.242, 5.99, 22.124], [3.682, 5.318, 14.444], [3.657, 7.739, 23.224], [7.612, 9.494, 23.595], [6.938, 7.767, 17.876], [2.406, 4.242, 21.636], [1.358, 9.457, 19.964], [8.907, 7.74, 23.224], [10.056, 2.49, 23.645], [10.376, 0.74, 21.83], [8.364, 4.199, 14.596], [1.405, 4.303, 18.107], [4.803, 2.488, 23.649], [1.066, 2.695, 16.22], [1.501, 0.797, 18.054], [2.73, 0.877, 19.61], [7.613, 5.992, 23.597], [6.696, 0.564, 17.984], [9.071, 5.96, 19.606], [2.405, 7.74, 21.64], [0.992, 9.491, 22.12], [8.908, 0.74, 23.225], [0.505, 9.31, 16.237], [9.114, 2.609, 19.563], [8.226, 3.15, 12.214], [5.925, 9.722, 12.496], [1.478, 7.825, 16.131], [4.576, 6.902, 14.852], [1.497, 7.676, 18.052], [4.708, 9.97, 16.3], [9.461, 4.255, 17.58], [9.415, 7.842, 17.868], [1.789, 1.543, 14.926], [0.154, 4.647, 13.623], [3.12, 8.038, 15.321], [4.507, 3.704, 14.042], [8.11, 0.808, 15.456], [8.097, 4.754, 16.351], [4.933, 8.737, 13.902], [9.083, 9.566, 19.682]]}, "structure_after_r2SCAN": {"cell_angstrom": [10.5, 10.5, 29.0], "elements": "Si O O O O O O O O O Si O Si O O Si Si Si O O O O Si O O O O O Si O O Si O O O Si Si O O O O O O O O Si O Si O O Si Si Si O Si Si Si Si O O Si O O Si O O O Si O O Si O O O Hf Hf Hf O O Hf Hf O O O O Hf O O O Hf O O Hf O O O Hf O O Hf Hf Hf O Hf O O O O Hf O Hf O O O Hf Hf O O O O Hf O Hf O Hf O O O O Hf O O O O O O O Hf O O O O Hf Hf O O O Ga Ga Ga O O O O Ga Tl O Ga Tl Ga O O", "tags": "101111111000101100001001001001001111110001001000101111111000110011000111211211111111222211121212121221211221222221112122212122121222112111211222111111111111111111", "positions_angstrom": [[7.527, 3.899, 13.357], [1.604, 3.578, 8.761], [8.581, 1.66, 9.999], [0.387, 5.53, 10.614], [6.514, 4.989, 12.544], [8.655, 9.686, 9.902], [4.613, 5.628, 10.845], [3.198, 7.433, 9.174], [5.367, 9.337, 10.782], [5.848, 6.997, 9.124], [1.526, 3.075, 7.228], [8.261, 9.441, 5.497], [8.223, 3.153, 10.46], [1.726, 1.472, 7.163], [9.739, 8.049, 11.637], [9.201, 9.631, 11.466], [8.939, 3.014, 6.143], [4.393, 4.19, 7.17], [9.164, 0.213, 7.62], [5.529, 4.785, 6.112], [4.39, 1.265, 10.252], [5.599, 0.946, 6.326], [9.341, 0.075, 6.002], [6.689, 3.773, 10.231], [7.541, 5.536, 7.681], [2.897, 3.779, 6.565], [2.562, 1.424, 12.01], [0.413, 10.182, 5.741], [8.28, 0.438, 8.941], [7.929, 9.917, 12.416], [4.138, 5.215, 8.403], [7.196, 8.347, 6.129], [1.486, 6.199, 15.933], [8.337, 9.334, 15.635], [10.485, 0.204, 11.642], [0.921, 1.504, 12.066], [2.028, 8.588, 9.25], [6.407, 3.074, 14.167], [1.435, 9.415, 7.981], [3.192, 10.084, 6.092], [8.231, 4.339, 5.44], [0.642, 2.853, 11.123], [5.116, 2.912, 7.866], [6.744, 0.899, 8.655], [8.592, 6.732, 9.721], [7.1, 5.345, 6.122], [7.702, 2.66, 7.167], [7.386, 6.855, 8.625], [2.752, 9.67, 10.216], [7.171, 6.848, 5.442], [0.436, 3.977, 9.963], [4.399, 6.397, 9.415], [4.142, 1.669, 11.791], [9.348, 3.933, 9.562], [4.306, 10.17, 9.919], [10.058, 6.999, 10.409], [8.611, 8.053, 16.46], [1.708, 10.411, 6.724], [7.702, 8.119, 7.659], [9.097, 1.572, 5.351], [5.621, 4.443, 11.28], [6.096, 6.482, 15.866], [4.488, 10.1, 8.321], [6.295, 1.896, 7.464], [0.676, 7.81, 9.598], [0.67, 1.865, 13.614], [5.653, 8.899, 6.147], [4.717, 10.113, 6.712], [10.487, 3.394, 6.654], [4.573, 3.314, 11.962], [4.218, 9.688, 14.912], [3.031, 0.173, 14.519], [5.351, 6.234, 23.448], [4.217, 4.863, 17.284], [2.72, 4.566, 16.024], [6.79, 9.737, 21.922], [0.597, 2.701, 18.029], [4.281, 2.741, 19.191], [1.788, 6.279, 19.782], [8.384, 1.085, 19.272], [3.332, 8.018, 19.33], [5.161, 0.899, 12.746], [7.154, 2.782, 19.826], [7.018, 6.239, 19.703], [2.91, 6.236, 23.397], [1.54, 2.736, 21.916], [10.602, 9.736, 23.448], [5.675, 0.987, 21.63], [9.904, 1.045, 17.708], [5.97, 9.697, 17.898], [7.027, 9.577, 19.777], [10.924, 7.986, 21.634], [5.756, 6.168, 17.877], [5.676, 7.985, 21.635], [7.264, 4.726, 17.529], [10.926, 4.487, 21.632], [0.611, 9.901, 18.042], [2.91, 2.737, 23.39], [8.941, 6.689, 15.706], [9.456, 4.485, 23.025], [6.793, 2.736, 21.927], [8.296, 4.417, 19.308], [10.602, 6.236, 23.448], [8.494, 8.019, 19.427], [4.381, 10.006, 19.142], [5.676, 4.485, 21.634], [2.951, 0.984, 21.435], [1.758, 2.753, 19.791], [1.541, 6.237, 21.922], [2.91, 9.74, 23.395], [4.203, 4.484, 23.023], [8.161, 2.739, 23.404], [8.204, 4.482, 21.441], [4.348, 6.155, 19.523], [3.304, 4.442, 19.36], [0.581, 6.211, 18.145], [8.203, 0.991, 21.441], [4.775, 7.943, 17.872], [8.202, 7.986, 21.44], [5.351, 9.735, 23.446], [4.204, 0.984, 23.02], [3.369, 3.022, 14.725], [6.79, 6.235, 21.924], [3.98, 5.461, 14.335], [4.205, 7.984, 23.024], [8.16, 9.739, 23.395], [7.379, 7.98, 17.65], [2.953, 4.488, 21.436], [1.863, 9.7, 19.76], [9.455, 7.985, 23.024], [10.604, 2.735, 23.445], [10.924, 0.985, 21.63], [8.606, 4.411, 14.42], [1.818, 4.51, 17.939], [5.351, 2.733, 23.449], [1.335, 2.932, 16.042], [1.953, 1.036, 17.846], [3.213, 1.116, 19.399], [8.161, 6.237, 23.397], [7.158, 0.789, 17.776], [9.574, 6.197, 19.464], [2.953, 7.986, 21.44], [1.54, 9.736, 21.92], [9.456, 0.986, 23.025], [0.892, 9.558, 16.055], [9.599, 2.845, 19.402], [8.38, 3.256, 12.096], [6.1, 9.835, 12.397], [1.796, 8.032, 15.952], [4.895, 7.051, 14.72], [1.926, 7.923, 17.866], [5.131, 10.174, 16.119], [9.847, 4.519, 17.426], [9.853, 8.024, 17.645], [2.045, 1.655, 14.856], [0.438, 4.683, 13.58], [3.488, 8.201, 15.262], [4.784, 3.817, 13.974], [8.423, 1.09, 15.384], [8.48, 5.016, 16.18], [5.212, 8.861, 13.78], [9.573, 9.758, 19.476]]}, "run_times": ["melt and quench of 2 cells with the learned potential PET-MAD, 64 runs (162 atoms): 3,101 to 7,456 s each on 4 vCPUs (AMD EPYC, Intel Xeon).", "r²SCAN relaxation, 126 runs (162 atoms): 112 to 1,014 s each on 16 vCPUs (AMD EPYC, Intel Xeon).", "HSE06 single point, 4 runs (162 atoms): 435 to 557 s each on 16 vCPUs (AMD EPYC)."]}